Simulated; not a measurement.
{"material": "amorphous SiO₂/largely crystalline HfO₂ with an oxide layer of 75% B and 25% Ga", "family": "dipole layers between amorphous silica and largely crystalline hafnia", "design": {"dopant": "B", "codopant": "Ga", "share": 25}, "added_cations_1e14_per_cm2": {"B": 5.44, "Ga": 1.81}, "method": "Learned potentials made this structure. NEP89 quenched the two films, and PET-MAD relaxed them, and then, with every mass set to 25 u, melted the middle of the stack at 5000 K, held it at 3200 K for 4.5 ps, cooled it to 1400 K in 9 ps and then to 100 K, and relaxed it. r²SCAN at 500 eV (PAW, Γ point, dipole correction) then relaxed it for up to 12 steps, towards 0.12 eV/Å. Atoms tagged 0 stayed where the potentials put them, and those tagged 2 moved as one body. The undoped stacks' and crystalline oxides' values were calculated beforehand in the DFT code, with the same PAW files. A threshold shift is the vacuum step of a blank, which is the same stack with a layer of HfO₂, less this stack's.", "check_against_measurements": "This method missed its check: for six elements, differences between mean shifts were 0.32 V off, where 0.25 was allowed and predicting no change gives 0.44. That supports a large change's direction, and not its size. The other quantities are unchecked. No measured shift was compared for B. No measured shift was compared for Ga.", "limits": "There is no silicon channel, gate metal or fixed charge, and the layer was put at the interface by hand. The potentials have no explicit long-range electrostatics. PET-MAD's energies favour large dipoles more than r²SCAN's do, so it probably exaggerates differences between layers. The slab's free faces can set its gap. The melt's height is fixed by an assumed volume for each oxide, which the added thickness mostly repeats.", "note": "This is one small glass. Its step scatters from glass to glass by 0.6 to 1.2 V, depending on the layer, so only the mean of many is a prediction. A state's shares are as the DFT code divides it among the atoms, and another division would give other shares.", "zero_of_the_shifts": "The blank only adds HfO₂ to HfO₂, which should shift nothing, yet its vacuum step lies 0.26 ± 0.05 V from that of the stack with no layer, for an unknown cause. So the zero of these shifts is unsure by about that much, and those from the blank were mostly more negative than the measured ones.", "threshold_shift_of_all_cells_V": {"mean": 0.026, "standard_error": 0.08, "cells": 128, "mean_from_the_stack_with_no_layer": 0.29}, "r2SCAN": {"vacuum_step_hafnia_less_silica_eV": -1.428, "slab_gap_eV": 4.009, "highest_filled_state_shares": {"O": 0.96, "Si": 0.0, "Hf": 0.04, "B": 0.0, "Ga": 0.0}, "lowest_empty_state_shares": {"O": 0.44, "Si": 0.0, "Hf": 0.55, "B": 0.01, "Ga": 0.0}, "threshold_shift_V": 0.337, "largest_force_left_eV_per_angstrom": 0.067, "dopants": {"B": {"effective_coordination_number": 2.97, "oxygen_bond_angstrom": 1.373, "share_of_its_oxygens_on_Si": 0.17, "share_of_its_oxygens_on_Hf": 0.72}, "Ga": {"effective_coordination_number": 3.82, "oxygen_bond_angstrom": 1.846, "share_of_its_oxygens_on_Si": 0.25, "share_of_its_oxygens_on_Hf": 0.62}}, "Si_O_Si_bridges": 45, "oxygens_on_one_Si": 6, "O_O_bonds": 0}, "structure_from_the_learned_potentials": {"cell_angstrom": [10.5, 10.5, 29.0], "elements": "O O O Si O O Si Si O O O O O O Si O O Si Si O O O Si O O Si Si Si Si O O O Si Si O O O O O O O O O Si O Si O O O O O O Si Si Si O Si O Si O Si O O Si O Si Si O O O O O O O Hf Hf O O O Hf O O O Hf O Hf Hf O O O O Hf O Hf O O Hf O Hf O Hf O O Hf O Hf O O O O O O Hf O O O O Hf Hf Hf O O O O O Hf O Hf O O O Hf Hf Hf O O Hf O Hf O O O O O O B O O O B O B O B Ga O O O O O Ga B O B", "tags": "01010100010011000111100111110000001010000111001100110011100000001111001121211112211112222111111121111222212212222111221122211112121121122122112111111111111111111111", "positions_angstrom": [[1.491, 1.993, 8.992], [2.143, 4.394, 10.273], [9.067, 2.102, 5.486], [5.04, 9.428, 11.63], [9.126, 8.83, 7.644], [5.07, 4.206, 14.559], [10.117, 4.784, 8.368], [3.852, 3.66, 6.655], [1.049, 8.034, 7.711], [5.05, 8.631, 10.222], [8.272, 7.332, 5.644], [5.706, 0.946, 8.213], [6.782, 2.017, 10.097], [0.172, 10.172, 9.172], [5.2, 6.271, 7.27], [8.322, 10.027, 5.449], [3.523, 3.583, 8.215], [1.023, 0.756, 10.001], [5.773, 2.843, 14.035], [0.983, 3.645, 12.322], [8.781, 8.162, 11.628], [2.605, 4.09, 5.743], [10.39, 8.672, 8.646], [2.275, 10.434, 10.657], [0.369, 6.124, 11.826], [9.69, 1.063, 12.558], [7.789, 9.427, 11.395], [0.782, 4.716, 11.108], [1.323, 4.971, 6.117], [8.034, 4.657, 5.84], [4.728, 7.453, 6.264], [4.507, 6.543, 8.717], [7.152, 0.854, 8.964], [3.943, 8.838, 6.56], [2.635, 7.78, 10.327], [4.949, 4.838, 6.565], [10.115, 4.553, 9.968], [9.481, 3.463, 7.664], [6.614, 1.457, 5.767], [8.233, 0.871, 7.745], [0.058, 4.29, 5.378], [7.506, 9.994, 9.868], [4.91, 1.577, 14.553], [3.923, 7.904, 9.347], [1.112, 4.947, 7.746], [1.286, 8.006, 6.098], [0.138, 1.276, 11.266], [3.976, 2.517, 10.436], [4.82, 10.1, 6.133], [6.773, 6.34, 7.531], [9.569, 2.603, 15.448], [10.304, 7.589, 9.806], [9.26, 3.594, 6.047], [5.319, 1.043, 6.623], [2.757, 3.085, 9.51], [9.578, 7.548, 14.111], [5.419, 2.027, 11.053], [9.29, 6.03, 7.728], [9.034, 8.709, 6.019], [0.013, 8.662, 5.37], [8.076, 6.075, 6.647], [2.578, 8.879, 5.71], [1.52, 6.485, 5.62], [8.101, 0.973, 6.122], [6.464, 8.982, 12.242], [2.335, 8.982, 11.402], [10.288, 7.591, 11.419], [0.883, 8.653, 12.032], [3.565, 8.89, 8.139], [4.25, 2.17, 6.227], [5.104, 0.502, 11.455], [8.423, 0.183, 12.146], [6.83, 5.576, 22.924], [8.887, 3.193, 18.277], [4.118, 5.813, 23.024], [2.776, 2.624, 18.328], [7.599, 8.594, 18.366], [2.558, 10.194, 15.678], [3.965, 7.218, 15.536], [4.234, 1.91, 23.063], [8.142, 0.461, 23.066], [1.107, 8.072, 17.935], [6.957, 4.589, 19.77], [2.355, 8.167, 16.388], [5.571, 9.579, 15.973], [6.899, 7.503, 22.237], [1.336, 3.769, 21.454], [5.196, 7.526, 23.456], [10.416, 3.693, 23.043], [6.194, 10.458, 19.266], [3.896, 8.709, 17.857], [0.854, 0.826, 15.584], [1.429, 2.393, 14.312], [3.742, 5.122, 15.628], [2.642, 1.072, 19.645], [7.304, 2.829, 14.64], [9.492, 9.283, 22.859], [2.398, 6.604, 20.048], [4.133, 5.666, 19.086], [0.159, 10.331, 19.428], [9.579, 1.58, 19.13], [7.958, 8.261, 23.63], [8.245, 6.386, 21.092], [9.108, 5.312, 22.617], [5.625, 2.159, 21.63], [4.123, 10.197, 19.139], [2.648, 2.319, 21.981], [4.828, 5.6, 21.209], [4.063, 1.086, 17.562], [2.264, 5.225, 22.46], [2.913, 0.202, 23.223], [8.417, 9.216, 21.148], [6.32, 4.081, 21.475], [5.048, 5.547, 17.126], [3.238, 9.575, 20.887], [1.627, 4.001, 19.432], [10.191, 6.972, 23.103], [4.107, 9.139, 22.693], [0.653, 3.901, 15.766], [9.821, 9.015, 18.262], [4.565, 3.86, 23.538], [5.426, 0.22, 23.183], [7.953, 3.5, 22.522], [10.336, 0.185, 13.826], [8.15, 5.36, 17.518], [7.673, 6.376, 19.148], [4.229, 3.73, 19.107], [9.319, 2.005, 22.4], [1.182, 7.267, 15.137], [0.14, 0.555, 23.01], [2.625, 3.656, 16.55], [0.946, 6.056, 18.73], [6.762, 0.32, 21.557], [5.461, 7.555, 16.934], [2.59, 6.073, 17.505], [2.811, 7.553, 22.919], [1.621, 0.423, 21.49], [7.021, 7.821, 15.744], [1.228, 7.03, 21.712], [5.732, 8.974, 21.29], [0.24, 2.058, 20.854], [0.061, 5.395, 20.979], [0.77, 8.999, 21.826], [8.253, 1.55, 20.659], [5.716, 6.995, 18.978], [7.307, 9.918, 18.639], [10.426, 4.754, 17.468], [7.695, 9.956, 14.859], [0.864, 1.864, 17.292], [9.06, 4.401, 17.728], [10.248, 5.39, 14.856], [10.498, 6.717, 14.688], [2.177, 4.582, 14.207], [1.628, 3.539, 13.509], [9.336, 9.237, 14.644], [9.667, 7.098, 18.994], [5.777, 2.851, 12.396], [8.352, 0.23, 18.226], [3.637, 9.045, 12.395], [9.106, 2.444, 13.137], [4.365, 0.486, 15.84], [6.804, 9.146, 15.44], [10.244, 9.715, 16.285], [8.628, 2.638, 14.422]]}, "structure_after_r2SCAN": {"cell_angstrom": [10.5, 10.5, 29.0], "elements": "O O O Si O O Si Si O O O O O O Si O O Si Si O O O Si O O Si Si Si Si O O O Si Si O O O O O O O O O Si O Si O O O O O O Si Si Si O Si O Si O Si O O Si O Si Si O O O O O O O Hf Hf O O O Hf O O O Hf O Hf Hf O O O O Hf O Hf O O Hf O Hf O Hf O O Hf O Hf O O O O O O Hf O O O O Hf Hf Hf O O O O O Hf O Hf O O O Hf Hf Hf O O Hf O Hf O O O O O O B O O O B O B O B Ga O O O O O Ga B O B", "tags": "01010100010011000111100111110000001010000111001100110011100000001111001121211112211112222111111121111222212212222111221122211112121121122122112111111111111111111111", "positions_angstrom": [[1.491, 1.993, 8.992], [2.136, 4.396, 10.263], [9.067, 2.102, 5.486], [5.042, 9.484, 11.638], [9.126, 8.83, 7.644], [5.037, 4.589, 14.4], [10.117, 4.784, 8.368], [3.852, 3.66, 6.655], [1.049, 8.034, 7.711], [5.038, 8.7, 10.218], [8.272, 7.332, 5.644], [5.706, 0.946, 8.213], [6.783, 2.027, 10.09], [0.16, 10.172, 9.179], [5.2, 6.271, 7.27], [8.322, 10.027, 5.449], [3.523, 3.583, 8.215], [1.004, 0.772, 9.994], [5.733, 3.186, 13.947], [0.97, 3.709, 12.329], [8.754, 8.127, 11.572], [2.605, 4.09, 5.743], [10.39, 8.672, 8.646], [2.25, 10.462, 10.666], [0.365, 6.155, 11.81], [9.653, 1.168, 12.504], [7.792, 9.417, 11.39], [0.777, 4.75, 11.092], [1.323, 4.971, 6.117], [8.034, 4.657, 5.84], [4.728, 7.453, 6.264], [4.507, 6.543, 8.717], [7.152, 0.854, 8.964], [3.943, 8.838, 6.56], [2.645, 7.799, 10.336], [4.949, 4.838, 6.565], [10.106, 4.565, 9.965], [9.481, 3.463, 7.664], [6.614, 1.457, 5.767], [8.233, 0.871, 7.745], [0.058, 4.29, 5.378], [7.502, 10.006, 9.872], [4.832, 1.984, 14.526], [3.934, 7.916, 9.353], [1.112, 4.947, 7.746], [1.286, 8.006, 6.098], [0.096, 1.362, 11.208], [3.963, 2.5, 10.417], [4.82, 10.1, 6.133], [6.773, 6.34, 7.531], [9.555, 2.898, 15.284], [10.33, 7.589, 9.797], [9.26, 3.594, 6.047], [5.319, 1.043, 6.623], [2.747, 3.083, 9.504], [9.49, 7.882, 14.139], [5.419, 2.083, 11.05], [9.29, 6.03, 7.728], [9.034, 8.709, 6.019], [0.013, 8.662, 5.37], [8.076, 6.075, 6.647], [2.578, 8.879, 5.71], [1.52, 6.485, 5.62], [8.101, 0.973, 6.122], [6.461, 9.008, 12.245], [2.331, 9.007, 11.4], [10.282, 7.614, 11.405], [0.872, 8.679, 12.025], [3.565, 8.89, 8.139], [4.25, 2.17, 6.227], [5.14, 0.571, 11.536], [8.488, 0.136, 12.15], [6.77, 6.117, 22.856], [8.88, 3.736, 18.172], [4.058, 6.354, 22.956], [2.72, 3.121, 18.271], [7.586, 9.102, 18.322], [2.486, 10.559, 15.647], [3.875, 7.623, 15.421], [4.174, 2.452, 22.996], [8.082, 1.003, 22.998], [1.084, 8.594, 17.98], [6.878, 5.131, 19.695], [2.269, 8.531, 16.384], [5.498, 10.008, 15.872], [6.839, 8.045, 22.17], [1.276, 4.31, 21.387], [5.136, 8.067, 23.389], [10.356, 4.235, 22.976], [6.128, 10.943, 19.162], [3.854, 9.189, 17.761], [0.783, 1.184, 15.574], [1.528, 2.674, 14.372], [3.724, 5.526, 15.492], [2.61, 1.594, 19.594], [7.27, 3.189, 14.538], [9.432, 9.825, 22.791], [2.342, 7.068, 20.009], [4.091, 6.161, 19.02], [0.136, 10.896, 19.404], [9.524, 2.118, 19.07], [7.898, 8.803, 23.563], [8.185, 6.927, 21.025], [9.048, 5.854, 22.55], [5.565, 2.701, 21.563], [4.056, 10.674, 19.057], [2.588, 2.861, 21.914], [4.768, 6.142, 21.141], [3.964, 1.555, 17.48], [2.204, 5.767, 22.393], [2.853, 0.744, 23.155], [8.357, 9.758, 21.081], [6.26, 4.623, 21.408], [4.98, 5.96, 17.015], [3.173, 10.092, 20.818], [1.532, 4.486, 19.344], [10.131, 7.514, 23.036], [4.047, 9.681, 22.626], [0.597, 4.259, 15.695], [9.795, 9.512, 18.301], [4.505, 4.402, 23.47], [5.366, 0.762, 23.116], [7.893, 4.042, 22.454], [10.36, 0.433, 13.813], [8.122, 5.906, 17.443], [7.629, 6.9, 19.073], [4.15, 4.226, 19.075], [9.259, 2.546, 22.333], [1.039, 7.533, 15.248], [0.08, 1.097, 22.943], [2.556, 4.194, 16.513], [0.895, 6.526, 18.684], [6.702, 0.862, 21.49], [5.37, 7.982, 16.807], [2.576, 6.613, 17.495], [2.751, 8.095, 22.852], [1.561, 0.965, 21.422], [6.968, 8.27, 15.678], [1.168, 7.572, 21.644], [5.672, 9.516, 21.223], [0.169, 2.612, 20.794], [-0.006, 5.917, 20.92], [0.71, 9.541, 21.759], [8.184, 2.099, 20.594], [5.667, 7.487, 18.839], [7.267, 10.424, 18.572], [10.4, 5.288, 17.324], [7.673, 10.403, 14.843], [0.802, 2.35, 17.22], [9.039, 4.947, 17.622], [10.15, 5.674, 14.717], [10.382, 7.013, 14.695], [2.136, 4.892, 14.09], [1.658, 3.758, 13.496], [9.27, 9.566, 14.676], [9.64, 7.581, 18.972], [5.748, 3.038, 12.313], [8.316, 0.748, 18.193], [3.633, 9.096, 12.39], [8.969, 2.53, 13.011], [4.254, 0.882, 15.787], [6.749, 9.6, 15.381], [10.162, 10.096, 16.302], [8.571, 2.882, 14.292]]}, "run_times": ["melt and quench of 2 cells with the learned potential PET-MAD, 64 runs (164 atoms): 2,203 to 5,410 s each on 4 vCPUs (AMD EPYC, Intel Xeon).", "r²SCAN relaxation, 128 runs (164 atoms): 99 to 746 s each on 16 vCPUs (AMD EPYC, Intel Xeon).", "HSE06 single point, 4 runs (164 atoms): 382 to 985 s each on 16 vCPUs (AMD EPYC, Intel Xeon)."]}